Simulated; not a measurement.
{"formula": "ErCoC2", "space_group": "Amm2", "property": "electric field gradients and quadrupole couplings", "method": {"name": "r²SCAN", "program": "our DFT code", "known_error": "In our tests on 74 crystals, 83 quadrupole couplings of various elements lay typically 10% from the measured ones, and within 25% four times in five, though small ones can be far off."}, "notes": ["The gradients are for atoms at rest. Vzz is the tensor's principal value of largest size. A coupling is the size of eQVzz/h, for the isotope's tabulated quadrupole moment Q (Stone, IAEA, INDC(NDS)-0833, 2021).", "In our tests on five metals of lanthanides with 4f in the core, each relaxed in both codes, our DFT code's and VASP's gradients at atoms other than the lanthanide and Pt differed by up to a quarter, and small ones and their asymmetries by more.", "Any hyperfine field from the 4f moments of Er is left out.", "The remaining notes are on the crystal's structure and ground state.", "Er is calculated as trivalent, with its 4f electrons held in the core, so their moment and levels are left out. Its PAW file is pslibrary's, regenerated with an added f projector that was set by agreement with VASP."], "caution": "Some of these results are doubtful; see the notes after them.", "structure": {"cell": {"a": 3.499, "b": 4.456, "c": 5.933}, "sites": [["Er", "2a", 0, 0, 0], ["Co", "2b", 0.5, 0, 0.3842], ["C", "4e", 0.5, 0.1544, 0.693]], "relaxed_in": "r²SCAN", "starting_structure": "a calculated one from the Materials Project"}, "values": {"sites": {"Er": {"Vzz_1e21_V_per_m2": null}, "Co": {"Vzz_1e21_V_per_m2": 8.4, "asymmetry": 0.22, "Vzz_axis": "along a", "isotope": "59Co", "quadrupole_coupling_size_MHz": 85.3, "highest_NQR_line_MHz": 18.2}, "C": {"Vzz_1e21_V_per_m2": -2.68, "asymmetry": 0.93}}}, "ground_state": {"method": "r²SCAN", "program": "our DFT code", "energy_above_hull_meV_per_atom": 0, "magnetic_order_without_4f_moments": "none"}, "notes_on_the_results": {"notes": ["In 10²¹ V/m², Vzz comes out as +3.98 (asymmetry 0.72) at Er. That isn't given as a value, since the 4f electrons are frozen as a round shell, which leaves out their own gradient.", "By Löwdin's projections, Co's d orbitals hold 7.83 electrons, and dxy + dx²−y² − (dxz + dyz)/2 − dz² is −0.28, with z along the axis of Vzz. These counts move charge from anions to cations, so they compare only between sites with like neighbours, and to about 0.03 electron. A positive imbalance makes Vzz more positive, but uneven p orbitals, which aren't counted, often outweigh it.", "At C, a coarser mesh of k-points may change the gradient by up to a quarter, or by 0.04 × 10²¹ V/m² where it is small.", "Where the asymmetry is near 1, Vzz's sign and axis say little."]}, "run_times": {"this_property": ["Our DFT code, r²SCAN single point with electric field gradients, 2 runs (4 atoms): 15 s (8,424 k-points) and 38 s (21,250 k-points) on 16 vCPUs (AMD EPYC).", "Our DFT code, r²SCAN single point (4 atoms, 4,500 k-points): 45 s on 4 vCPUs (AMD EPYC).", "Together these used 17 vCPU-minutes."]}}